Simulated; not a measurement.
{"formula": "Rb5NpO6", "space_group": "C2/m", "property": "elastic stiffness", "method": {"name": "r²SCAN, from the stresses under strains of about 1% with the atoms relaxed, at 0 K", "program": "dft", "known_error": "In our tests of r²SCAN on semiconductors and insulators without moments, the bulk modulus was typically 6% from the measured one (167 crystals), and the shear modulus 4%, mostly too high (57)."}, "notes": ["The constants are the independent ones, in Voigt's notation, with x along a and y in the plane of a and b.", "The first three moduli are a polycrystal's, as Hill's means of Reuss's and Voigt's bounds, and they give the sound speeds and the Debye temperature. The hydrostatic bulk modulus is a single crystal's, in the limit of zero pressure. The minimum conductivity is Cahill's estimate of what vibrations alone would carry in the same solid fully disordered, at high temperature, and isn't the crystal's.", "An elastically stable crystal can still have unstable vibrations.", "The values leave out spin–orbit coupling.", "The remaining notes are on the crystal's structure and ground state.", "Where empty 5f levels set the gap, that in r²SCAN can be far narrower than a hybrid functional's, and we haven't tested it against measurement.", "With spin–orbit coupling a gap in r²SCAN is usually too narrow, so it needn't be nearer the real one than the gap without."], "values": {"bulk_modulus_GPa": 35.7, "shear_modulus_GPa": 17.8, "young_modulus_GPa": 45.8, "poisson_ratio": 0.29, "elastically_stable": true, "elastic_constants_GPa": {"C11": 70.6, "C12": 28.9, "C13": 21.9, "C22": 62.9, "C23": 9.5, "C33": 71.8, "C44": 9.1, "C55": 23.8, "C66": 17.1, "C15": 8.7, "C25": -2.2, "C35": 3.2, "C46": -2.6}, "density_g_per_cm3": 5.14, "hydrostatic_bulk_modulus_GPa": 35.2, "bulk_modulus_bounds_GPa": [35.2, 36.2], "shear_modulus_bounds_GPa": [15.9, 19.7], "universal_anisotropy_index": 1.2, "bulk_over_shear_modulus": 2.01, "young_moduli_along_x_y_z_GPa": [49.6, 49.6, 65.0], "linear_compressibilities_along_x_y_z_per_TPa": [6.68, 11.1, 10.5], "longitudinal_sound_speed_km_per_s": 3.4, "transverse_sound_speed_km_per_s": 1.86, "mean_sound_speed_km_per_s": 2.07, "debye_temperature_K": 226, "minimum_lattice_thermal_conductivity_W_per_m_K": 0.53}, "structure": {"cell": {"a": 6.809, "b": 11.644, "c": 6.607, "beta": 110.34}, "sites": [["Rb", "2a", 0, 0, 0], ["Rb", "4g", 0, 0.3308, 0], ["Rb", "4h", 0, 0.1658, 0.5], ["Np", "2d", 0, 0.5, 0.5], ["O", "4i", 0.3216, 0, 0.6905], ["O", "8j", 0.1862, 0.3769, 0.6924]], "relaxed_in": "r²SCAN", "starting_structure": "a calculated one from the Alexandria database"}, "ground_state": {"method": "r²SCAN", "program": "dft", "energy_above_hull_meV_per_atom": 0, "magnetic_order": "none"}, "run_times": {"this_property": ["r²SCAN relaxation in a fixed cell for the elastic constants, 9 runs (12 atoms, 100 k-points): from 15 s (5 steps) to 79 s (6 steps) on 16 vCPUs, summing to 6.3 min."]}}